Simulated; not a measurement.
{"what": "The least recoil energy that knocks S off a surface, as in sputtering and in the ion step of plasma atomic layer etching", "surface": "bare Ru(0001), then modified (added S: 1 in the cell, or 1.3 per nm²)", "kick": "It's given to the S atom, along the outward normal.", "series": "Other records change the material, its ending, the modifier, its coverage, the kicked atoms or the angle.", "method": "Born–Oppenheimer molecular dynamics in plane-wave PAW DFT, with r²SCAN in VASP, a cutoff of 400 eV and no dipole correction. It has a shifted 2×2 mesh, Gaussian smearing of 0.2 eV, whose free energy it follows, and the PAW files Ru and S.", "search": "The kicked atoms are given one common velocity, and the rest start still, at 0 K. Velocity Verlet moves them on VASP's forces, with no thermostat and a time step that keeps each move under about 0.1 Å. As bonds stretch, the electrons are solved again from spin-polarised starts, and a lower state is taken. A trial near the threshold then goes back to about where that state became the lower. The energy that it still gains is added to the outward motion of the kicked atoms and their ligands. A trial ends once the leading atom has turned back, or has come clear, with whatever it carries, by 2.5 Å more than the covalent radii's sum and at least 4 Å, or by 0.8 Å less once it's over the whole slab and pulled by under 0.2 eV/Å. One that does neither in 1.6 ps or 700 steps, or that nears the slab's next image, counts as not leaving. One that is clear counts as leaving if it has energy to spare. That is its kinetic energy along the normal, less the binding that remains and the numerical drift of the total energy, of which a hot molecule, or one with atoms that weren't kicked, is charged only its rise's share. The binding comes from the slab and the fragment calculated apart, each neutral and as it stands. Kicks are tried until one that takes it off and one that doesn't lie within 6%. That assumes that a stronger kick never does less, which can fail where the atom runs into others or can take them with it. Where that seemed likely, a weaker kick was tried too.", "limits": "This is one site and one direction, and counts only the first flight. What leaves is taken to be neutral, and the electrons stay in their lowest state that was found. Their total spin is free to change, which a real flight may be too quick for, and would then cost more. There are no vibrations, which would spread the threshold, and no spin–orbit coupling, which would lower it for a heavy open-shell atom. It isn't the ion energy at which sputtering begins, since an ion passes on only part of its energy, and that has to be turned outwards.", "check_against_measurements": "Three thresholds in r²SCAN were checked against electron-beam damage. A threshold's largest part is the energy to free an atom, which was checked by 24 elements' cohesive energies, without zero-point or spin–orbit terms. In r²SCAN those are a mean of 0.36 eV (6%) off, and the differences between elements 0.51 eV (25%), of which 94% have the right sign. The three thresholds meet the marks that were set beforehand, but those differences miss theirs, of 20%, so a comparison between elemental solids is rough. Its bonds to other elements weren't checked.", "slab": "Ru₆₀S, over 76 Å². The slab was cut from the bulk crystal, with 5 atomic layers. The lowest 2 are held at the bulk's places. The modified layer is the lowest, in r²SCAN+rVV10 in our DFT code, of those that learned potentials proposed after 6,657 trial structures. A plasma leaves a layer that is less ordered, and often thicker. Its lattice is r²SCAN+rVV10's, from our DFT code. Its free atoms were relaxed in r²SCAN in VASP, to a largest force of 0.03 eV/Å.", "threshold_in_r²SCAN": {"eV": 6.28, "between_eV": [6.144, 6.482], "found": "where the spare energy vanishes, by interpolation", "the_S_leaves_just_above_it_as": "S", "ratio_to_the_frozen_removal_energy": 1.04}, "the_kicked_atoms": {"about": "In r²SCAN, before the kick. Bonds are judged by distance, up to 1.25 times the covalent radii's sum, but none is counted between a compound's cations, and only one for an H on a non-metal. Bader's charges scatter by about 0.1 e between like atoms.", "kicked_mass_Da": 32.1, "depth_of_the_S_under_the_highest_atom_Å": 0.0, "bonds_to_the_rest_Å": {"S–Ru": [2.3, 2.3, 2.32]}, "Bader_charges_e": {"the_kicked_S": -0.46, "mean_of_the_atoms_that_hold_it": {"Ru": 0.07}}}, "frozen_removal_energy": {"about": "The energy to take the kicked atoms far away with every atom frozen, theirs and the slab's, as single points on the r²SCAN structure. The slab and the free atoms are each neutral, and each the lowest that a few starting spins led to. The other methods start from r²SCAN's electronic states, and only rVV10 has long-range dispersion. Nothing relaxes, so it's more than a desorption energy.", "eV": {"r²SCAN": 6.06, "r²SCAN+rVV10": 6.27, "PBEsol": 6.64, "RPBE": 5.46}, "the_methods": "agree that it costs energy", "spread_eV": 1.19, "spread_%_of_r²SCAN's": 19.6, "moments_in_r²SCAN_μB": {"free S": 2, "the slab that is left": 0.11}}, "trials_in_r²SCAN": [{"kick_eV": 6.144, "outcome": "S comes clear, but would fall back", "after_fs": 157, "steps_calculated": 56, "highest_rise_Å": 2.79, "kinetic_energy_along_the_normal_eV": 0.01, "binding_that_remains_eV": 0.12, "spare_eV": -0.14, "gained_by_changes_of_spin_state_eV": 0.04, "drift_of_the_total_energy_%_of_the_kick": 0.4}, {"kick_eV": 6.482, "outcome": "S leaves", "after_fs": 111, "steps_calculated": 42, "highest_rise_Å": 2.95, "kinetic_energy_along_the_normal_eV": 0.26, "binding_that_remains_eV": 0.12, "spare_eV": 0.2, "gained_by_changes_of_spin_state_eV": 0.02, "drift_of_the_total_energy_%_of_the_kick": -0.9}, {"kick_eV": 8.785, "outcome": "S leaves", "after_fs": 58, "steps_calculated": 39, "highest_rise_Å": 2.94, "kinetic_energy_along_the_normal_eV": 2.63, "binding_that_remains_eV": 0.12, "spare_eV": 2.58, "gained_by_changes_of_spin_state_eV": 0.01, "drift_of_the_total_energy_%_of_the_kick": -0.7}], "the_slowest_flight_that_left": {"about": "In r²SCAN, after the kick of 6.482 eV. The rise, the kinetic energy and the pull are along the normal, for the centre of mass of the kicked atoms with any ligands that hung on them, less any that have broken away. Their moment is that within the PAW spheres, which hold only part of it.", "columns": ["fs", "rise_Å", "kinetic_energy_eV", "the_cell's_potential_energy_eV", "pull_back_eV_per_Å", "moment_μB"], "rows": [[8.76, 0.53, 5.23, 1.25, 3.81, 0.0], [19.39, 1.06, 3.13, 3.28, 3.82, 0.0], [33.94, 1.58, 1.48, 4.82, 2.26, 0.69], [51.18, 2.01, 0.79, 5.38, 1.14, 0.85], [80.8, 2.54, 0.38, 5.81, 0.42, 1.02]], "hardest_pull_eV_per_Å": 4.08, "at_a_rise_of_Å": 0.79, "as_S_comes_clear": {"angle_from_the_normal_deg": 3, "kinetic_energy_of_its_sideways_motion_eV": 0.0, "kinetic_energy_of_the_slab_eV": 0.17, "largest_move_of_an_atom_of_the_slab_Å": 0.22}}, "least_energy_of_a_particle_that_could_give_the_kick": {"about": "By the kinematics of one elastic head-on collision, from the r²SCAN threshold. They hold only for one direct hit from behind the atom, as by an electron that has crossed a thin foil, and aren't thresholds for a plasma's ions.", "an_ion_eV": {"He": 15.9, "Ne": 6.62, "Ar": 6.36, "Kr": 7.85, "Xe": 9.96}, "an_electron_keV": 84.8}, "tests_of_the_method": {"The frozen removal energy in r²SCAN on a shifted 4×4 mesh": {"eV": 6.1, "difference_eV": 0.04, "difference_%": 0.6}}, "structure": {"about": "In Å, with atoms counted from 0.", "cell": [[9.343, 0.0, 0.0], [-4.671, 8.091, 0.0], [0.0, 0.0, 24.1]], "symbols": ["Ru", "Ru", "Ru", "Ru", "Ru", "Ru", "Ru", "Ru", "Ru", "Ru", "Ru", "Ru", "Ru", "Ru", "Ru", "Ru", "Ru", "Ru", "Ru", "Ru", "Ru", "Ru", "Ru", "Ru", "Ru", "Ru", "Ru", "Ru", "Ru", "Ru", "Ru", "Ru", "Ru", "Ru", "Ru", "Ru", "Ru", "Ru", "Ru", "Ru", "Ru", "Ru", "Ru", "Ru", "Ru", "Ru", "Ru", "Ru", "Ru", "Ru", "Ru", "Ru", "Ru", "Ru", "Ru", "Ru", "Ru", "Ru", "Ru", "Ru", "S"], "positions": [[-1.557, 5.394, 2.0], [3.114, 0.0, 2.0], [0.779, 1.348, 2.0], [0.779, 4.045, 2.0], [0.779, 6.742, 2.0], [3.114, 2.697, 2.0], [3.114, 5.394, 2.0], [7.786, 0.0, 2.0], [5.45, 1.348, 2.0], [5.45, 4.045, 2.0], [-3.893, 6.742, 2.0], [-1.557, 2.697, 2.0], [-0.779, 4.045, 4.126], [-0.779, 6.742, 4.126], [1.557, 0.0, 4.126], [1.557, 2.697, 4.126], [1.557, 5.394, 4.126], [3.893, 1.348, 4.126], [3.893, 4.045, 4.126], [3.893, 6.742, 4.126], [6.228, 0.0, 4.126], [6.228, 2.697, 4.126], [-3.114, 5.394, 4.126], [-0.779, 1.348, 4.126], [-1.559, 5.39, 6.249], [3.111, -0.005, 6.262], [0.771, 1.339, 6.264], [0.773, 4.038, 6.264], [0.776, 6.737, 6.263], [3.108, 2.689, 6.245], [3.11, 5.383, 6.264], [7.782, -0.01, 6.245], [5.448, 1.345, 6.257], [5.447, 4.036, 6.257], [-3.896, 6.734, 6.264], [-1.564, 2.69, 6.258], [-0.78, 4.039, 8.413], [-0.775, 6.749, 8.408], [1.561, 0.002, 8.41], [1.555, 2.7, 8.409], [1.557, 5.399, 8.41], [3.905, 1.346, 8.418], [3.899, 4.048, 8.416], [3.896, 6.742, 8.409], [6.22, 0.009, 8.418], [6.229, 2.699, 8.365], [-3.119, 5.39, 8.413], [-0.78, 1.355, 8.416], [-1.535, 5.432, 10.451], [3.14, -0.008, 10.475], [0.775, 1.375, 10.476], [0.77, 4.02, 10.471], [0.759, 6.761, 10.475], [3.068, 2.684, 10.453], [3.139, 5.404, 10.475], [7.797, -0.046, 10.453], [5.384, 1.235, 10.547], [5.389, 4.15, 10.536], [-3.91, 6.722, 10.471], [-1.436, 2.696, 10.536], [-3.107, 2.71, 12.116]], "held_atoms": [0, 1, 2, 3, 4, 5, 6, 7, 8, 9, 10, 11, 12, 13, 14, 15, 16, 17, 18, 19, 20, 21, 22, 23], "kicked_atoms": [60], "direction_of_the_kick": [0, 0, 1], "moves_of_over_0.2_Å_by_the_end_of_the_trial_at_6.482_eV": {"Ru 56": [0.11, 0.19, -0.03], "Ru 57": [0.11, -0.19, 0.01], "Ru 59": [-0.22, 0.0, 0.02], "S 60": [0.03, 0.03, 2.95]}}, "run_times": ["r²SCAN relaxation in VASP (61 atoms): 925 s on 32 vCPUs (AMD EPYC).", "single point in VASP (r²SCAN), 7 runs (60 to 61 atoms): 200 to 733 s each on 32 vCPUs (AMD EPYC, Intel Xeon).", "single points of a free atom or molecule in VASP, in several spin states (r²SCAN) (1 atoms): 117 s on 16 vCPUs (AMD EPYC).", "a leg of a r²SCAN trajectory in VASP, 8 runs (61 atoms): 1,358 to 6,115 s each on 32 vCPUs (AMD EPYC, Intel Xeon).", "single points in VASP (r²SCAN, r²SCAN+rVV10, PBEsol, RPBE), 2 runs (60 to 61 atoms): 366 to 377 s each on 32 vCPUs (AMD EPYC, Intel Xeon).", "single points of a free atom or molecule in VASP, in several spin states (r²SCAN, r²SCAN+rVV10, PBEsol, RPBE) (1 atoms): 101 s on 16 vCPUs (AMD EPYC).", "r²SCAN single point in VASP, with Bader's charges by critic2 (61 atoms): 269 s on 32 vCPUs (AMD EPYC)."]}